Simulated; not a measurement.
{"formula": "Li3Nb6O11", "space_group": "P-3m1", "property": "plasma frequency and Fermi velocity", "method": {"name": "r²SCAN", "program": "The DFT code and BoltzTraP2 26.3.1", "known_error": "In our tests on 28 metals, its plasma frequencies missed the measured ones by 13% in the median and were mostly too high, most of all in the magnets Fe and FeSn, at 1.7 and 2.6 times the measured."}, "notes": ["BoltzTraP2 interpolated the bands from 238 irreducible k-points. The sums over the Fermi surface are at 300 K, without spin–orbit coupling. The plasma frequency is Drude's, unscreened. All electrons are taken to have one mean free path λ, which isn't calculated. Correlations that make electrons heavier are left out.", "These are the figures of the magnetic order that is given, and can change much with that order.", "The remaining notes are on the crystal's structure and ground state.", "Without a U, r²SCAN can turn an insulating oxide or halide with moments into a metal.", "r²SCAN can give a metal moments that are too large, or that the real one lacks, and can choose the wrong order."], "caution": "Some of these results are doubtful; see the notes after them.", "structure": {"cell": {"a": 6.065, "c": 7.31}, "sites": [["Li", "1a", 0, 0, 0], ["Li", "2d", "1/3", "2/3", 0.0823], ["Nb", "6i", 0.1578, 0.8422, 0.6622], ["O", "2d", "1/3", "2/3", 0.8073], ["O", "3f", 0.5, 0, 0.5], ["O", "6i", 0.1554, 0.8446, 0.1836]], "relaxed_in": "r²SCAN", "starting_structure": "a calculated one from the Materials Project"}, "values": {"plasma_frequency_eV": 0.24, "rms_fermi_velocity_1e5_m_per_s": 1.08, "resistivity_times_mean_free_path_1e-16_ohm_m2": null, "spin_polarisation_of_current_percent": -100}, "ground_state": {"method": "r²SCAN", "program": "dft", "energy_above_hull_meV_per_atom": 121, "magnetic_order": "ferromagnetic", "kind_of_order_is_decided_in_this_method": false}, "notes_on_the_results": {"notes": ["The resistivity times λ is 1100 × 10⁻¹⁶ Ω m² in the ab plane and 848 along c, with a harmonic mean of 1000. A product of over 999 isn't given as a value, since it is only rough, and the k-mesh's noise can make it far too low.", "The mean plasma frequency is 0.01 eV for the majority spin and 0.24 eV for the minority spin, which add in squares. In these sums the two spins have 0.00 and 0.02 states per eV and atom. With one relaxation time, the current's spin polarisation is 100%, in favour of the minority spin.", "In this method it has few carriers, whose number rests on a slight overlap of the bands, so these figures are only rough.", "The remaining notes are on the crystal's structure and ground state.", "The magnetic order is undecided, since the lowest states are too close to rank with confidence."]}, "run_times": {"this_property": ["r²SCAN single point with band energies, 5 runs (20 atoms, 486 k-points, spin-polarised): from 23 s (bands at 55 k-points) to 54 s (bands at 320 k-points) on 16 vCPUs (AMD EPYC), summing to 3.5 min.", "BoltzTraP2, band interpolation and Boltzmann transport, 3 runs (20 atoms, 7 bands): from 3 s (55 irreducible k-points) to 3 s (238 irreducible k-points) on 4 vCPUs (AMD EPYC), summing to 9 s.", "Together these used 56 vCPU-minutes."]}}